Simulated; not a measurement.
{"property": "migration barrier of a dopant or an impurity", "host": "BN", "host_structure": "zinc-blende", "guest": "Zn", "defect": "interstitial Zn", "charge": 2, "unpaired_electrons": 0, "choice_of_charge": "A rough first look in r²SCAN tried the charges +2 and 0. This one was taken as the lowest of those over part of the gap. It needn't be the stable one at a given Fermi level.", "definition": "The highest point of the lowest path that was found on which the guest can travel without end in at least one direction, counted from the defect's lowest form (a form is a relaxed local minimum), at a fixed charge and spin. As for diffusion in equilibrium, the path needn't pass through that form, though a guest that starts there has to get out of it first. The guest may take a host atom's site while that atom stays beside it (within 3.3 Å for the lowest form, unless the path has a lower one, and about 4.7 Å on the way, or 0.3 Å more in the larger cell). It leaves out the energy to form the defect, and any trapping at others.", "method": "Plane-wave PAW DFT in our DFT code, on the host's r²SCAN lattice, with the supercell fixed and all atoms free. Forms were relaxed from many starts and joined by climbing-image elastic bands, in r²SCAN at 420 eV, in 128 sites with one mean-value k-point. The search then went on from its low forms and hops in 432 sites with the Γ point. In all it took 115 relaxations and 84 bands in r²SCAN. r²SCAN's barrier is from single points on the deciding structures, at 520 eV with one mean-value k-point. HSE06's adds to each of those the change from r²SCAN to HSE06 in the 128-site cell, where both relaxed the forms and the bands. HSE06 had no search of its own. The barrier has no spin polarisation. Single points at 420 eV, with the searches' k-points, then tested the lowest form and the highest saddle against r²SCAN's triplet and, if that lay under 2.5 eV above, against a start with opposite spins. Warnings about magnetism can come from those. A charged cell has a uniform background, and no correction, which would nearly cancel in a barrier. There is no zero-point, thermal, spin–orbit or added dispersion term.", "known_errors": "Against measured barriers of interstitials, r²SCAN missed 13 in covalent semiconductors, mostly silicon, by 0.11 eV on average (at worst 0.75 too low); 5 of H, Li and He in TiO₂, SnO₂ and In₂O₃ by 0.42 eV on average (at worst 1.15 too low); and 10 loosely measured ones, most in nitrides, by 0.43 eV on average (at worst 1.15 too low). HSE06 did about as well. None was of a halogen or in HfO₂, ZrO₂ or Al₂O₃, and a measured barrier can include trapping or be along a harder direction. The search can miss a lower form or path. A second one, with other random starts and twice the effort, moved 3 of 97 barriers by over 0.1 eV. VASP, on the same structures, came within 0.02 eV of 18 r²SCAN barriers of closed-shell defects in hosts with a gap, on average, and 0.11 at worst.", "migration_barrier_eV": {"r2SCAN": 1.5, "HSE06": 1.67}, "r2SCAN_barrier_is_for_travel": "in all three dimensions", "directions": {"about": "These are r²SCAN's as relaxed, and those by extent count from form A. Directions and planes are in the conventional cell, and stand for their equivalents, which together may span more dimensions than one path does. All but the lowest had a lighter search, and so are upper bounds.", "r2SCAN_barriers_by_extent_of_travel_eV": {"in all three dimensions": 1.5}, "if_it_never_rests_on_a_host_site": {"r2SCAN_barrier_eV": 0.32, "from_a_form_whose_r2SCAN_energy_is_eV": 1.18, "which_is": "Zn between the sites. Nearest to the guest are 3 N at 1.79 Å, 3 B at 1.89 Å, 1 B at 2.16 Å and 3 N at 2.22 Å."}}, "path": {"about": "Structures and energies here are r²SCAN's as relaxed, before the final single points, and energies count from form A. A letter stands for all of a form's copies by symmetry, and a hop may be taken either way. Up to five of the lowest forms are listed, with those on the path. Other atoms than those named may lie well off their sites.", "forms": {"A": {"r2SCAN_energy_eV": 0.0, "is": "Zn on a site of B, with a displaced B atom 2.0 Å from it. Nearest to the guest are 4 N at 1.74 to 1.92 Å and 1 B at 2.02 Å."}, "B": {"r2SCAN_energy_eV": 0.64, "is": "Zn on a site of B, with a displaced B atom 3.1 Å from it. Nearest to the guest are 4 N at 1.80 to 1.82 Å."}, "C": {"r2SCAN_energy_eV": 1.18, "is": "Zn between the sites. Nearest to the guest are 3 N at 1.79 Å, 3 B at 1.89 Å, 1 B at 2.16 Å and 3 N at 2.22 Å."}, "D": {"r2SCAN_energy_eV": 1.44, "is": "Zn between the sites. Nearest to the guest are 4 B at 1.82 Å and 6 N at 1.92 Å."}, "E": {"r2SCAN_energy_eV": 1.52, "is": "Zn between the sites. Nearest to the guest are 4 N at 1.75 Å and 6 B at 2.02 Å."}}, "hops": [{"hop": 1, "between": ["C", "C"], "largest_moves": "Zn by 1.6 Å", "r2SCAN_energies_along_it_eV": [1.18, 1.32, 1.5, 1.33, 1.18], "is_the_highest": true}, {"hop": 2, "between": ["C", "C"], "largest_moves": "Zn by 0.9 Å", "r2SCAN_energies_along_it_eV": [1.18, 1.32, 1.4, 1.32, 1.18]}], "a_sequence_of_hops_that_repeats": [1, 2], "at_the_highest_saddle": "Nearest to the guest are 4 N at 1.70 to 1.83 Å and 5 B at 1.92 to 2.06 Å.", "r2SCAN_top_of_the_lowest_path_found_that_passes_through_A_as_relaxed_eV": 2.05}, "r2SCAN_as_relaxed_by_sites_in_the_supercell_eV": {"128": 1.48, "432": 1.5, "128, for the larger cell's form and saddle": 1.46}, "structures": {"about": "The cells are the host's r²SCAN ones. The atoms are those within 4.5 Å of the guest, in Å from it, as r²SCAN relaxed them. The saddle needn't lie beside the lowest form.", "space_group": "F-43m (216)", "conventional_cell_ang": [[3.61, 0.0, 0.0], [0.0, 3.61, 0.0], [0.0, 0.0, 3.61]], "supercell_ang": [[0.0, 10.829, 10.829], [10.829, 0.0, 10.829], [10.829, 10.829, 0.0]], "lowest_form": ["Zn 0.00 0.00 0.00", "N 0.82 1.09 -1.09", "N 0.82 -1.09 1.09", "N -1.35 0.97 0.97", "N -1.35 -0.97 -0.97", "B -2.02 0.00 0.00", "B 1.61 1.85 -0.04", "B 1.61 -0.04 1.85", "B 1.61 0.04 -1.85", "B 1.61 -1.85 0.04", "B -0.21 1.85 1.85", "B -0.21 -1.85 -1.85", "B -0.21 -1.85 1.85", "B -0.21 1.85 -1.85", "N 2.46 0.90 0.90", "N 2.46 -0.90 -0.90", "B -2.09 0.03 1.97", "B -2.09 1.97 0.03", "B -2.09 -1.97 -0.03", "B -2.09 -0.04 -1.97", "N 0.65 0.89 2.70", "N 0.65 2.70 0.89", "N 0.65 -2.70 -0.89", "N 0.65 -0.89 -2.70", "N -1.16 -0.90 2.72", "N -1.16 2.72 -0.90", "N -1.16 0.90 -2.72", "N -1.16 -2.72 0.90", "N -2.95 0.87 -0.87", "N -2.95 -0.87 0.87", "B 3.37 0.00 0.00", "B -0.24 0.00 3.63", "B -0.24 3.63 0.00", "B -0.24 -3.63 0.00", "B -0.24 0.00 -3.63", "N 2.50 -0.91 2.75", "N 2.50 2.75 -0.91", "N 2.50 -2.75 0.91", "N 2.50 0.91 -2.75", "N 0.65 -2.75 2.75", "N 0.65 2.75 -2.75", "B -4.00 0.00 0.00", "N -1.15 2.71 2.71", "N -1.15 -2.71 -2.71", "N -3.00 0.91 2.76", "N -3.00 2.76 0.91", "N -3.00 -0.91 -2.76", "N -3.00 -2.76 -0.91", "B 3.37 1.80 1.80", "B 3.37 -1.80 -1.80", "B 3.39 -1.82 1.82", "B 3.39 1.82 -1.82", "B 1.56 3.62 1.81", "B 1.56 1.81 3.62", "B 1.56 -3.62 -1.81", "B 1.56 -1.81 -3.62", "B 1.57 -3.63 1.82", "B 1.57 1.82 -3.63", "B 1.57 -1.82 3.63", "B 1.57 3.63 -1.82", "N 4.27 0.91 -0.91", "N 4.27 -0.91 0.91"], "highest_saddle": ["Zn 0.00 0.00 0.00", "N 0.57 -1.13 -1.13", "N 0.78 1.09 1.09", "N -1.24 0.99 -0.89", "N -1.24 -0.89 0.99", "B 1.89 0.25 0.25", "B -0.25 -0.08 -2.01", "B -0.25 -2.01 -0.08", "B -0.29 0.03 2.04", "B -0.28 2.04 0.03", "B -2.20 0.04 0.04", "N 2.49 0.96 -0.86", "N 2.49 -0.86 0.96", "N 0.65 0.91 -2.70", "N 0.65 -2.70 0.91", "N 0.65 2.77 -0.87", "N 0.65 -0.87 2.77", "B 1.54 1.84 -1.77", "B 1.54 -1.77 1.84", "B 1.60 -1.86 -1.86", "N -1.21 -0.90 -2.75", "N -1.21 -2.75 -0.90", "N -1.17 0.96 2.78", "N -1.17 2.78 0.96", "B 1.63 1.95 1.95", "N -2.98 -0.88 -0.88", "N -3.00 0.95 0.95", "B -2.09 -1.80 -1.80", "B -2.08 1.85 1.85", "B -2.10 1.87 -1.81", "B -2.10 -1.81 1.87", "N 2.47 -0.88 -2.69", "N 2.47 -2.69 -0.88", "B 3.38 0.02 -1.79", "B 3.38 -1.79 0.02", "N 2.49 2.79 0.96", "N 2.49 0.96 2.79", "B 3.41 1.90 0.06", "B 3.41 0.06 1.90", "N 0.65 -2.74 -2.74", "B 1.57 0.01 -3.61", "B 1.57 -3.61 0.01", "N 0.66 2.78 2.78", "B 1.57 3.68 0.05", "B 1.57 0.05 3.68", "N -1.16 2.75 -2.68", "N -1.16 -2.68 2.75", "B -0.27 1.84 -3.60", "B -0.27 -3.60 1.84", "B -0.26 -3.63 -1.82", "B -0.26 -1.82 -3.63", "B -0.27 3.67 -1.79", "B -0.27 -1.79 3.67", "N -2.98 0.94 -2.69", "N -2.98 -2.69 0.94", "B -0.25 3.68 1.87", "B -0.25 1.87 3.68", "N -2.98 2.76 -0.87", "N -2.98 -0.87 2.76", "B -2.09 0.03 -3.62", "B -2.09 -3.62 0.03", "B -2.09 3.68 0.03", "B -2.09 0.03 3.68", "B -3.89 0.04 -1.79", "B -3.89 -1.79 0.04", "B -3.89 1.85 0.03", "B -3.89 0.03 1.86", "N 4.26 -0.87 -0.87", "N 4.28 0.95 0.95"]}, "warnings_in_any_run_including_those_set_aside": {"cutoff_below_recommended": "The cutoff of 420 eV is below the recommended 500 eV.", "neb_end_point": "The first end point is at least 0.267 eV higher than another geometry on the same side of the energy maximum, so the barrier from this end point is underestimated.", "lost_moment": "An atom or the cell lost its initial magnetic moment."}, "run_times": ["a first look at one charge, with several r²SCAN relaxations side by side, in our DFT code (129 atoms): 58 s on 16 vCPUs (AMD EPYC).", "a stretch of the search, which is many r²SCAN relaxations and elastic bands, in our DFT code, 2 runs (129 to 433 atoms): 3,386 to 4,255 s each on 16 vCPUs (AMD EPYC).", "r²SCAN single point, in our DFT code, 2 runs (129 atoms): 14 to 16 s each on 16 vCPUs (AMD EPYC).", "r²SCAN single point, at the higher cutoff and on the finer mesh, in our DFT code, 4 runs (433 atoms): 41 to 82 s each on 16 vCPUs (AMD EPYC).", "relaxations in r²SCAN and then in HSE06, in our DFT code (129 atoms): 52 s on 16 vCPUs (AMD EPYC).", "elastic bands in r²SCAN and then in HSE06, with their ends' relaxations, in our DFT code, 3 runs (129 atoms): 250 to 286 s each on 16 vCPUs (AMD EPYC).", "HSE06 single point, in our DFT code (129 atoms): 34 s on 16 vCPUs (AMD EPYC).", "r²SCAN single points that test a closed shell against spin-polarised states, in our DFT code, 3 runs (129 to 433 atoms): 45 to 154 s each on 16 vCPUs (AMD EPYC)."]}